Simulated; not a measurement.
{"formula": "Ba2In4GaSn3", "space_group": "P-4m2", "property": "relaxed structure and formation energy", "method": {"name": "r²SCAN", "program": "dft", "known_error": "On alloys and other crystals with few anions or none in our tests, it missed measured formation enthalpies by 0.05 eV per atom and volumes by 1.5% on average. Its competing phases and elements may have used any of our builds. Put on one zero, their energies agreed within 0.13 meV per atom in nine of ten, but about one magnetic run in fifty ended in another state."}, "notes": ["A learned potential took the relaxation's first steps, and DFT finished it. No distortion of lower symmetry was looked for, except any that an order of spins or orbitals brings, so the crystal may be unstable against one.", "The values with spin–orbit coupling rest on a further run, with no atom moved. All the others leave it out.", "The hull is built from a list of measured and predicted phases of these elements, in the same method. Most of those were relaxed by a learned potential and then loosely by DFT, which in a few left the potential's cell as it was.", "The states at the Fermi level are averaged over about 0.1 eV.", "A label such as In1 counts that element's sites, in the structure's order.", "Our list of phases has no other structure of this formula, so none was compared.", "r²SCAN puts grey tin, the reference for Sn, about 0.1 eV per atom too far below white tin, the metal (against the real difference in Mehl et al., arXiv:2010.07168). So a metal's formation energy can be about 0.1 eV too high for each Sn atom, as our fit to measured intermetallics also finds, with a wide scatter. That changes its energy above the hull only where elemental Sn is a competing phase."], "caution": "Some of these results are doubtful; see the notes after them.", "values": {"formation_energy_eV_per_atom": -0.44, "energy_above_hull_meV_per_atom": 36, "cohesive_energy_eV_per_atom": 3.07, "band_gap_eV": 0.0, "states_at_fermi_level_per_eV_per_atom": 0.27, "unenhanced_sommerfeld_coefficient_mJ_per_K2_per_mol_of_atoms": 0.63, "density_g_per_cm3": 6.3, "volume_Å3_per_atom": 30.57, "magnetic_order": "none", "formation_energy_with_spin_orbit_eV_per_atom": -0.443, "band_gap_with_spin_orbit_eV": 0.0, "states_at_fermi_level_with_spin_orbit_per_eV_per_atom": 0.28, "dimensions_of_bonding": 3, "is_polar": false, "nearest_neighbours_Å": {"In–Sn": 2.86, "In–Ga": 2.92, "Ba–Ga": 3.73}, "neighbours": {"Ba": "2 Ga at 3.73 Å, 6 Sn (2 at 3.73 and 4 at 3.99 Å) and 9 In (4 at 3.92, 1 at 3.94 and 4 at 3.95 Å) [1 more Sn at 4.34 Å]", "In1 and In2": "4 Sn at 2.98 Å, 4 In at 3.71 Å and 4 Ba at 3.92 Å", "In3": "3 Sn (1 at 2.86 and 2 at 2.92 Å), 2 Ga at 2.92 Å and 5 Ba (1 at 3.94 and 4 at 3.95 Å)", "Ga": "4 In at 2.92 Å, 4 Sn at 3.71 Å and 4 Ba at 3.73 Å", "Sn1": "4 In at 2.92 Å, 4 Ga at 3.71 Å and 4 Ba at 3.73 Å", "Sn2": "5 In (1 at 2.86 and 4 at 2.98 Å) and 4 Ba at 3.99 Å [1 more Ba at 4.34 Å]"}, "lowest_mixture_of_other_formulas": [{"formula": "BaIn4", "space_group": "I4/mmm", "share_of_atoms": 0.5, "formation_energy_eV_per_atom": -0.513, "structure_is_from": "the Materials Project"}, {"formula": "BaSn2", "space_group": "P-3m1", "share_of_atoms": 0.225, "formation_energy_eV_per_atom": -0.696, "structure_is_from": "the Materials Project"}, {"formula": "Sn", "share_of_atoms": 0.15}, {"formula": "BaGa4", "space_group": "I4/mmm", "share_of_atoms": 0.125, "formation_energy_eV_per_atom": -0.509, "structure_is_from": "the Materials Project"}], "energy_above_that_mixture_meV_per_atom": 36}, "structure": {"cell": {"a": 5.24, "c": 11.133}, "sites": [["Ba", "2g", 0, 0.5, 0.2616], ["In", "1a", 0, 0, 0], ["In", "1b", 0.5, 0.5, 0], ["In", "2g", 0, 0.5, 0.6151], ["Ga", "1c", 0.5, 0.5, 0.5], ["Sn", "1d", 0, 0, 0.5], ["Sn", "2g", 0, 0.5, 0.8721]], "relaxed_in": "r²SCAN", "before_relaxation": {"source": "a calculated one from the Alexandria database", "space_group": "P-4m2", "cell": {"a": 5.293, "c": 11.225}, "sites": [["Ba", "2g", 0, 0.5, 0.2592], ["In", "1a", 0, 0, 0], ["In", "1b", 0.5, 0.5, 0], ["In", "2g", 0, 0.5, 0.6156], ["Ga", "1c", 0.5, 0.5, 0.5], ["Sn", "1d", 0, 0, 0.5], ["Sn", "2g", 0, 0.5, 0.8725]]}}, "notes_on_the_results": {"notes": ["In a separate calculation of its elastic constants at 0 K, a strain lowered the structure's energy, so it came out mechanically unstable. These values are for it undistorted.", "The formation energy is relative to bcc Ba, tetragonal In, α-Ga and grey Sn.", "No moments survive from a start with parallel spins."]}, "run_times": {"relaxation_and_ground_state": ["The learned potential PET-MAD, first guess at the structure, which DFT may not use (10 atoms): 13 s on 4 vCPUs (AMD EPYC).", "r²SCAN single point, 4 runs (10 atoms): from 13 s (100 k-points, light settings) to 26 s (294 k-points) on 4 vCPUs (AMD EPYC), summing to 80 s.", "r²SCAN relaxation (10 atoms, 128 k-points, 5 steps): 13 s on 16 vCPUs (AMD EPYC).", "r²SCAN single point with band energies (10 atoms, 144 k-points, bands at 91 k-points): 16 s on 16 vCPUs (AMD EPYC).", "r²SCAN single point with density of states (10 atoms, 64 k-points, 512-point k-mesh for the density of states): 26 s on 4 vCPUs (AMD EPYC).", "r²SCAN+SOC single point with density of states (10 atoms, 64 k-points, 512-point k-mesh for the density of states): 34 s on 16 vCPUs (AMD EPYC).", "Together these used 25 vCPU-minutes."]}}